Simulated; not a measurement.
{"formula": "HfZrNiIr", "space_group": "F-43m", "property": "plasma frequency and Fermi velocity", "method": {"name": "r²SCAN", "program": "The DFT code and BoltzTraP2 26.3.1", "known_error": "In our tests on 28 metals, its plasma frequencies missed the measured ones by 13% in the median and were mostly too high, most of all in the magnets Fe and FeSn, at 1.7 and 2.6 times the measured."}, "notes": ["BoltzTraP2 interpolated the bands from 256 irreducible k-points. The sums over the Fermi surface are at 300 K, without spin–orbit coupling. The plasma frequency is Drude's, unscreened. All electrons are taken to have one mean free path λ, which isn't calculated. Correlations that make electrons heavier are left out."], "values": {"plasma_frequency_eV": 5.08, "rms_fermi_velocity_1e5_m_per_s": 4.56, "resistivity_times_mean_free_path_1e-16_ohm_m2": 8.88}, "structure": {"cell": {"a": 6.471}, "sites": [["Hf", "4a", 0, 0, 0], ["Zr", "4b", 0.5, 0.5, 0.5], ["Ni", "4c", 0.25, 0.25, 0.25], ["Ir", "4d", 0.75, 0.75, 0.75]], "relaxed_in": "r²SCAN", "starting_structure": "a calculated one from the Alexandria database"}, "ground_state": {"method": "r²SCAN", "program": "dft", "energy_above_hull_meV_per_atom": 82, "magnetic_order": "none"}, "notes_on_the_results": {"notes": ["On their own k-mesh, these sums have 0.80 states per eV and atom at the Fermi level."]}, "run_times": {"this_property": ["r²SCAN single point with band energies, 5 runs (4 atoms, 9×9×9 k-mesh): from 7 s (bands at 104 k-points) to 22 s (bands at 320 k-points) on 4 vCPUs, summing to 68 s.", "BoltzTraP2, band interpolation and Boltzmann transport, 3 runs (4 atoms, 4 bands): from 4 s (47 irreducible k-points) to 9 s (256 irreducible k-points) on 4 vCPUs (AMD EPYC), summing to 17 s.", "Together these used 5.7 vCPU-minutes."]}}